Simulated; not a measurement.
{"formula": "Rb2Tm2PuS6", "space_group": "C2/m", "property": "effective masses", "method": {"name": "r²SCAN+rVV10 without spin–orbit coupling or phonons, as the bare bands' conductivity masses, averaged over each edge's carriers at 300 K", "program": "Our DFT code and BoltzTraP2 26.3.1", "known_error": "We have no test on magnets or on bands as narrow as its electrons', whose masses depend strongly on the functional, and whose real carriers often hop as small polarons."}, "notes": ["A carrier's mass is the harmonic mean over directions.", "The distance to the next band is the least at one k-point, among the states within 0.1 eV of the edge.", "The masses are averaged over magnetic domains.", "Real 4f levels, which are left out, can lie within the gap, and then take the place of a band edge.", "The moments are held in their order, which a real crystal may have lost at 300 K. Another order, even of nearly the same energy, can halve or double a heavy mass.", "Values are capped at 50 mₑ. A heavier mass is only rough, and the interpolation's noise can make it far too light.", "In reality an actinide's 5f bands are much changed by spin–orbit coupling and by correlation, which are left out, so the figures for any edge that is made of them are only a rough guide.", "The remaining notes are on the crystal's structure and ground state.", "Tm is calculated as trivalent, with its 4f electrons held in the core, so their moment and levels are left out. Its PAW file is pslibrary's, regenerated with an added f projector that was set by agreement with VASP.", "Tm's empty 4f level may really lie below the conduction band, and narrow the gap.", "A partly filled 5f shell has several states in r²SCAN, and a calculation can end in one that is up to 0.1 eV per atom above the lowest, with another gap and another ranking of the magnetic orders.", "r²SCAN puts the filled 5f levels of plutonium too high and the empty ones too low, so the real gap may be much wider than r²SCAN's.", "r²SCAN+rVV10 can choose the wrong magnetic order, or give one to a crystal that really has none."], "caution": "Some of these results are doubtful; see the notes after them.", "structure": {"cell": {"a": 6.822, "b": 11.881, "c": 8.082, "beta": 106.67}, "sites": [["Rb", "4g", 0, 0.1679, 0], ["Tm", "4h", 0, 0.3335, 0.5], ["Pu", "2c", 0, 0, 0.5], ["S", "4i", 0.2685, 0, 0.3127], ["S", "8j", 0.2282, 0.167, 0.6869]], "relaxed_in": "r²SCAN+rVV10", "starting_structure": "a calculated one from the Alexandria database"}, "values": {"electron_mass_mₑ": 40, "electron_masses_by_direction_mₑ": {"along a": 20, "along b": 42, "normal to the ab plane": "over 50"}, "electron_density_of_states_mass_mₑ": 15, "effective_density_of_conduction_states_at_300_K_per_cm3": 1.5e+21, "distance_to_the_next_conduction_band_of_its_spin_eV": 0.19, "hole_mass_mₑ": 2.1, "hole_masses_by_direction_mₑ": {"along b": 1.3, "along a": 1.5, "normal to the ab plane": "over 50"}, "hole_density_of_states_mass_mₑ": 3.0, "effective_density_of_valence_states_at_300_K_per_cm3": 1.3e+20, "distance_to_the_next_valence_band_of_its_spin_eV": 0.27}, "ground_state": {"method": "r²SCAN+rVV10", "program": "our DFT code", "energy_above_hull_meV_per_atom": 18, "magnetic_order_without_4f_moments": "antiferromagnetic"}, "notes_on_the_results": {"notes": ["Electrons: 19.9 mₑ along a, 42.0 along b and 2900 normal to the ab plane, with a harmonic mean of 40.3. Their density-of-states mass, with all bands and valleys, is 15.5 mₑ. At the edge's own wavevector, the next band of its spin lies 0.27 eV higher. Among the states within 0.1 eV of the edge, that vertical distance falls to about 0.19 eV.", "Holes: 1.28 mₑ along b, 1.49 along a and 130 normal to the ab plane, with a harmonic mean of 2.05. Their density-of-states mass, with all bands and valleys, is 3.01 mₑ. At the edge's own wavevector, the next band of its spin lies 0.33 eV lower. Among the states within 0.1 eV of the edge, that vertical distance falls to about 0.27 eV.", "The gap of these bands, 0.89 eV, is well under HSE06's, 2.14, so their edges may be other states than the real ones, or have other shapes.", "The magnetic cell is twice as large as the crystal's primitive cell. That folds the bands, so the next band can be the same one, brought from another wavevector.", "The remaining notes are on the crystal's structure and ground state.", "The ground state's moments on plutonium are the spins alone, without the orbital moments that spin–orbit coupling brings. The real moments on plutonium, and their order, may be quite different, or they may vanish.", "In its magnetic order, a distortion strains the crystal by up to 0.4% and shifts atoms by up to 0.01 Å, which is averaged out in the structure that is given."]}, "run_times": {"this_property": ["Our DFT code, r²SCAN+rVV10 single point with band energies, 5 runs (22 atoms, 90 k-points, spin-polarised): from 4.9 min (bands at 268 k-points) to 17 min (bands at 46 k-points) on 16 vCPUs, summing to 46 min.", "BoltzTraP2, band interpolation and Boltzmann transport (22 atoms, 12 bands, 533 irreducible k-points): 6 s on 4 vCPUs (AMD EPYC).", "Together these used 12 vCPU-hours."]}}